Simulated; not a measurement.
{"material": "amorphous Ga₀.₇Hf₀.₃O₁.₆₅ on GaN", "family": "amorphous insulators on GaN and silicon carbide", "design": {"channel": "GaN", "host": "Ga", "guest": "Hf", "share": 0.3, "nitrogen": 0}, "what": "one periodic stack of amorphous Ga₀.₇Hf₀.₃O₁.₆₅ and GaN(0001), with two interfaces", "formula": "Ga152Hf14H18N120O85", "method": "Quenched from the melt with the learned potential PET-MAD, and partly relaxed in r²SCAN with the channel's inner planes held. The barriers use this stack's line-up, HSE06 edges for the channel, and dielectric-dependent PBE0 edges for the vibrating glass. The channel is two mirrored halves, whose backs are capped with hydrogen and face each other across a gap.", "check_against_measurements": {"summary": "Barriers for holes were compared with 18 photoemission values from three groups, mostly of simple oxides on GaN. A change of insulator within one group's values was 0.63 eV off, against 1.03 eV for predicting no change, but among the metal oxides alone it was hardly better than predicting no change. Barriers for electrons failed the same check (1.6 eV off, no better than no change), and oxynitrides, the interface's own dipole and the other properties are unchecked.", "properties": {"barrier for holes": {"bar": "missed, with an error in a change of 0.63 eV, where 0.5 was allowed and predicting no change gives 1.03", "least_change_taken_as_resolved": "0.65 eV"}}, "failed": {"barrier for electrons": "an error in a change of 1.63 eV, against a bar of 0.50 and 1.60 for predicting no change"}}, "known_limit": "Against 12 measured cases on GaN and SiC, ten of this method's conduction edges were within about 0.8 eV, as often high as low. MgO's was about 3 eV too low, and that of an oxide of Al and Ti 1.5 eV too high. So a change in the barrier for electrons between insulators was no better than predicting none.", "caveats": ["By our own rule, a cell is partly crystallised if its cations' strongest Bragg peak is over half a perfect crystal's. Glassy ones have 0.15 to 0.4 of it, and some lie between.", "The hybrid's gaps of these glasses can miss those of real films by about 2 eV either way. Silica's is 9.9 eV against a measured 8.9 (Afanas'ev and Stesmans, 2000), and MgO's barriers on GaN are 2.3 eV for holes and 0.1 for electrons, against a measured 1.2 and 2.8 (Supardan and colleagues, 2019)."], "against_photoemission": "This very pair wasn't compared. In the check's Ga₂O₃ on GaN, the insulator's conduction edge over the channel's valence edge is 0.38 eV below one group's measured value, and the barrier for holes is within 0.1 eV of one group's measured value. This design may miss by another amount.", "quench_ps": 13.8, "partly_crystallised": false, "strongest_bragg_peak_of_the_cations": 0.236, "barriers_ev": {"electrons": 0.482, "holes": 1.648}, "r2scan_gap_at_one_k_point_ev": 2.33, "largest_force_left_ev_angstrom": 0.21, "structure_from_learned_potential": {"lattice_angstrom": [[9.567, 5.524, 0.0], [-9.567, 5.524, 0.0], [0.0, 0.0, 46.043]], "sites_fractional": [["Ga", 0.001, 0.4983, 0.6075], ["Ga", 0.1718, 0.8317, 0.6105], ["Ga", 0.0022, 0.9993, 0.6095], ["Ga", 0.1698, 0.3298, 0.6093], ["Ga", 0.3356, 0.6627, 0.6092], ["Ga", 0.3331, 0.1633, 0.6094], ["Ga", 0.5028, 0.4997, 0.6102], ["Ga", 0.6704, 0.8313, 0.6081], ["Ga", 0.5008, 0.9922, 0.6095], ["Ga", 0.6692, 0.3315, 0.6097], ["Ga", 0.834, 0.6612, 0.6095], ["Ga", 0.8306, 0.1623, 0.6102], ["N", 0.1706, 0.6657, 0.5952], ["N", 0.3364, 0.9976, 0.5956], ["N", 0.168, 0.1635, 0.5948], ["N", 0.3353, 0.4974, 0.5952], ["N", 0.5017, 0.828, 0.5951], ["N", 0.5011, 0.3317, 0.5967], ["N", 0.6693, 0.6643, 0.5951], ["N", 0.8357, 0.9991, 0.5952], ["N", 0.6647, 0.1623, 0.5957], ["N", 0.8337, 0.4967, 0.5944], ["N", 0.003, 0.8306, 0.597], ["N", 0.0003, 0.3287, 0.5965], ["Ga", 0.1677, 0.6672, 0.553], ["Ga", 0.3337, 0.9996, 0.5533], ["Ga", 0.1668, 0.1662, 0.5529], ["Ga", 0.3338, 0.4998, 0.5531], ["Ga", 0.5001, 0.8326, 0.5529], ["Ga", 0.5002, 0.3333, 0.5537], ["Ga", 0.6669, 0.6661, 0.553], ["Ga", 0.8338, 0.0002, 0.553], ["Ga", 0.6664, 0.1661, 0.5533], ["Ga", 0.833, 0.4996, 0.5527], ["Ga", 0.0006, 0.8329, 0.5538], ["Ga", 1.0, 0.3322, 0.5534], ["N", 0.0, 0.5, 0.5391], ["N", 0.1667, 0.8333, 0.5391], ["N", 0.0, 0.0, 0.5391], ["N", 0.1667, 0.3333, 0.5391], ["N", 0.3333, 0.6667, 0.5391], ["N", 0.3333, 0.1667, 0.5391], ["N", 0.5, 0.5, 0.5391], ["N", 0.6667, 0.8333, 0.5391], ["N", 0.5, 0.0, 0.5391], ["N", 0.6667, 0.3333, 0.5391], ["N", 0.8333, 0.6667, 0.5391], ["N", 0.8333, 0.1667, 0.5391], ["Ga", 0.0, 0.5, 0.4966], ["Ga", 0.1667, 0.8333, 0.4966], ["Ga", 0.0, 0.0, 0.4966], ["Ga", 0.1667, 0.3333, 0.4966], ["Ga", 0.3333, 0.6667, 0.4966], ["Ga", 0.3333, 0.1667, 0.4966], ["Ga", 0.5, 0.5, 0.4966], ["Ga", 0.6667, 0.8333, 0.4966], ["Ga", 0.5, 0.0, 0.4966], ["Ga", 0.6667, 0.3333, 0.4966], ["Ga", 0.8333, 0.6667, 0.4966], ["Ga", 0.8333, 0.1667, 0.4966], ["N", 0.1667, 0.6667, 0.4827], ["N", 0.3333, 1.0, 0.4827], ["N", 0.1667, 0.1667, 0.4827], ["N", 0.3333, 0.5, 0.4827], ["N", 0.5, 0.8333, 0.4827], ["N", 0.5, 0.3333, 0.4827], ["N", 0.6667, 0.6667, 0.4827], ["N", 0.8333, 1.0, 0.4827], ["N", 0.6667, 0.1667, 0.4827], ["N", 0.8333, 0.5, 0.4827], ["N", 0.0, 0.8333, 0.4827], ["N", 1.0, 0.3333, 0.4827], ["Ga", 0.1667, 0.6667, 0.4402], ["Ga", 0.3333, 1.0, 0.4402], ["Ga", 0.1667, 0.1667, 0.4402], ["Ga", 0.3333, 0.5, 0.4402], ["Ga", 0.5, 0.8333, 0.4402], ["Ga", 0.5, 0.3333, 0.4402], ["Ga", 0.6667, 0.6667, 0.4402], ["Ga", 0.8333, 1.0, 0.4402], ["Ga", 0.6667, 0.1667, 0.4402], ["Ga", 0.8333, 0.5, 0.4402], ["Ga", 0.0, 0.8333, 0.4402], ["Ga", 1.0, 0.3333, 0.4402], ["N", 0.0, 0.5, 0.4263], ["N", 0.1667, 0.8333, 0.4263], ["N", 0.0, 0.0, 0.4263], ["N", 0.1667, 0.3333, 0.4263], ["N", 0.3333, 0.6667, 0.4263], ["N", 0.3333, 0.1667, 0.4263], ["N", 0.5, 0.5, 0.4263], ["N", 0.6667, 0.8333, 0.4263], ["N", 0.5, 0.0, 0.4263], ["N", 0.6667, 0.3333, 0.4263], ["N", 0.8333, 0.6667, 0.4263], ["N", 0.8333, 0.1667, 0.4263], ["Ga", 0.0, 0.5, 0.3838], ["Ga", 0.1667, 0.8333, 0.3838], ["Ga", 0.0, 0.0, 0.3838], ["Ga", 0.1667, 0.3333, 0.3838], ["Ga", 0.3333, 0.6667, 0.3838], ["Ga", 0.3333, 0.1667, 0.3838], ["Ga", 0.5, 0.5, 0.3838], ["Ga", 0.6667, 0.8333, 0.3838], ["Ga", 0.5, 0.0, 0.3838], ["Ga", 0.6667, 0.3333, 0.3838], ["Ga", 0.8333, 0.6667, 0.3838], ["Ga", 0.8333, 0.1667, 0.3838], ["N", 0.1667, 0.6667, 0.3698], ["N", 0.3333, 1.0, 0.3698], ["N", 0.1667, 0.1667, 0.3698], ["N", 0.3333, 0.5, 0.3698], ["N", 0.5, 0.8333, 0.3698], ["N", 0.5, 0.3333, 0.3698], ["N", 0.6667, 0.6667, 0.3698], ["N", 0.8333, 1.0, 0.3698], ["N", 0.6667, 0.1667, 0.3698], ["N", 0.8333, 0.5, 0.3698], ["N", 0.0, 0.8333, 0.3698], ["N", 1.0, 0.3333, 0.3698], ["H", 0.3333, 1.0, 0.3477], ["H", 0.1667, 0.1667, 0.3477], ["H", 0.3333, 0.5, 0.3477], ["H", 0.5, 0.8333, 0.3477], ["H", 0.6667, 0.6667, 0.3477], ["H", 0.6667, 0.1667, 0.3477], ["H", 0.8333, 0.5, 0.3477], ["H", 0.0, 0.8333, 0.3477], ["H", 1.0, 0.3333, 0.3477], ["Ga", 0.9937, 0.4991, 0.9993], ["Ga", 0.1653, 0.8323, 1.0], ["Ga", 0.0013, 0.0024, 0.0019], ["Ga", 0.1641, 0.3313, 0.001], ["Ga", 0.3305, 0.6673, 0.0023], ["Ga", 0.3344, 0.1692, 0.9999], ["Ga", 0.496, 0.5013, 0.9987], ["Ga", 0.6703, 0.8384, 0.9985], ["Ga", 0.5016, 0.0002, 0.9999], ["Ga", 0.6622, 0.335, 0.0001], ["Ga", 0.8321, 0.6719, 0.0001], ["Ga", 0.8325, 0.1716, 0.0008], ["N", 0.1608, 0.6641, 0.0144], ["N", 0.3335, 0.0008, 0.0128], ["N", 0.1686, 0.1681, 0.0146], ["N", 0.3305, 0.4994, 0.0143], ["N", 0.502, 0.8339, 0.014], ["N", 0.4976, 0.3361, 0.0139], ["N", 0.6635, 0.6687, 0.0128], ["N", 0.8343, 0.0046, 0.0143], ["N", 0.6629, 0.1687, 0.0143], ["N", 0.829, 0.5024, 0.0138], ["N", 0.0012, 0.835, 0.0146], ["N", 0.9998, 0.3368, 0.0138], ["Ga", 0.1653, 0.666, 0.0565], ["Ga", 0.3335, 0.0001, 0.0559], ["Ga", 0.1673, 0.167, 0.0567], ["Ga", 0.3335, 0.4997, 0.0564], ["Ga", 0.5012, 0.8338, 0.0563], ["Ga", 0.4999, 0.3339, 0.0562], ["Ga", 0.666, 0.667, 0.0557], ["Ga", 0.8331, 0.0004, 0.0564], ["Ga", 0.6659, 0.1669, 0.0564], ["Ga", 0.8328, 0.5004, 0.0561], ["Ga", 0.0004, 0.8332, 0.0566], ["Ga", 0.0001, 0.3342, 0.0563], ["N", 0.0, 0.5, 0.0703], ["N", 0.1667, 0.8333, 0.0703], ["N", 0.0, 0.0, 0.0703], ["N", 0.1667, 0.3333, 0.0703], ["N", 0.3333, 0.6667, 0.0703], ["N", 0.3333, 0.1667, 0.0703], ["N", 0.5, 0.5, 0.0703], ["N", 0.6667, 0.8333, 0.0703], ["N", 0.5, 0.0, 0.0703], ["N", 0.6667, 0.3333, 0.0703], ["N", 0.8333, 0.6667, 0.0703], ["N", 0.8333, 0.1667, 0.0703], ["Ga", 0.0, 0.5, 0.1128], ["Ga", 0.1667, 0.8333, 0.1128], ["Ga", 0.0, 0.0, 0.1128], ["Ga", 0.1667, 0.3333, 0.1128], ["Ga", 0.3333, 0.6667, 0.1128], ["Ga", 0.3333, 0.1667, 0.1128], ["Ga", 0.5, 0.5, 0.1128], ["Ga", 0.6667, 0.8333, 0.1128], ["Ga", 0.5, 0.0, 0.1128], ["Ga", 0.6667, 0.3333, 0.1128], ["Ga", 0.8333, 0.6667, 0.1128], ["Ga", 0.8333, 0.1667, 0.1128], ["N", 0.1667, 0.6667, 0.1267], ["N", 0.3333, 1.0, 0.1267], ["N", 0.1667, 0.1667, 0.1267], ["N", 0.3333, 0.5, 0.1267], ["N", 0.5, 0.8333, 0.1267], ["N", 0.5, 0.3333, 0.1267], ["N", 0.6667, 0.6667, 0.1267], ["N", 0.8333, 1.0, 0.1267], ["N", 0.6667, 0.1667, 0.1267], ["N", 0.8333, 0.5, 0.1267], ["N", 0.0, 0.8333, 0.1267], ["N", 1.0, 0.3333, 0.1267], ["Ga", 0.1667, 0.6667, 0.1692], ["Ga", 0.3333, 1.0, 0.1692], ["Ga", 0.1667, 0.1667, 0.1692], ["Ga", 0.3333, 0.5, 0.1692], ["Ga", 0.5, 0.8333, 0.1692], ["Ga", 0.5, 0.3333, 0.1692], ["Ga", 0.6667, 0.6667, 0.1692], ["Ga", 0.8333, 1.0, 0.1692], ["Ga", 0.6667, 0.1667, 0.1692], ["Ga", 0.8333, 0.5, 0.1692], ["Ga", 0.0, 0.8333, 0.1692], ["Ga", 1.0, 0.3333, 0.1692], ["N", 0.0, 0.5, 0.1831], ["N", 0.1667, 0.8333, 0.1831], ["N", 0.0, 0.0, 0.1831], ["N", 0.1667, 0.3333, 0.1831], ["N", 0.3333, 0.6667, 0.1831], ["N", 0.3333, 0.1667, 0.1831], ["N", 0.5, 0.5, 0.1831], ["N", 0.6667, 0.8333, 0.1831], ["N", 0.5, 0.0, 0.1831], ["N", 0.6667, 0.3333, 0.1831], ["N", 0.8333, 0.6667, 0.1831], ["N", 0.8333, 0.1667, 0.1831], ["Ga", 0.0, 0.5, 0.2256], ["Ga", 0.1667, 0.8333, 0.2256], ["Ga", 0.0, 0.0, 0.2256], ["Ga", 0.1667, 0.3333, 0.2256], ["Ga", 0.3333, 0.6667, 0.2256], ["Ga", 0.3333, 0.1667, 0.2256], ["Ga", 0.5, 0.5, 0.2256], ["Ga", 0.6667, 0.8333, 0.2256], ["Ga", 0.5, 0.0, 0.2256], ["Ga", 0.6667, 0.3333, 0.2256], ["Ga", 0.8333, 0.6667, 0.2256], ["Ga", 0.8333, 0.1667, 0.2256], ["N", 0.1667, 0.6667, 0.2395], ["N", 0.3333, 1.0, 0.2395], ["N", 0.1667, 0.1667, 0.2395], ["N", 0.3333, 0.5, 0.2395], ["N", 0.5, 0.8333, 0.2395], ["N", 0.5, 0.3333, 0.2395], ["N", 0.6667, 0.6667, 0.2395], ["N", 0.8333, 1.0, 0.2395], ["N", 0.6667, 0.1667, 0.2395], ["N", 0.8333, 0.5, 0.2395], ["N", 0.0, 0.8333, 0.2395], ["N", 1.0, 0.3333, 0.2395], ["H", 0.3333, 1.0, 0.2617], ["H", 0.1667, 0.1667, 0.2617], ["H", 0.3333, 0.5, 0.2617], ["H", 0.5, 0.8333, 0.2617], ["H", 0.6667, 0.6667, 0.2617], ["H", 0.6667, 0.1667, 0.2617], ["H", 0.8333, 0.5, 0.2617], ["H", 0.0, 0.8333, 0.2617], ["H", 1.0, 0.3333, 0.2617], ["Ga", 0.7198, 0.0874, 0.8819], ["O", 0.9862, 0.8407, 0.7437], ["Ga", 0.5379, 0.7943, 0.7893], ["O", 0.7128, 0.8782, 0.9588], ["Ga", 0.907, 0.4868, 0.8362], ["O", 0.3368, 0.1861, 0.9588], ["O", 0.1239, 0.4686, 0.9112], ["O", 0.5093, 0.5249, 0.6502], ["O", 0.8232, 0.0202, 0.7538], ["O", 0.6971, 0.687, 0.7516], ["O", 0.5295, 0.1347, 0.6929], ["Ga", 0.0063, 0.2705, 0.8386], ["O", 0.8219, 0.8312, 0.6964], ["Ga", 0.8887, 0.7035, 0.7171], ["O", 0.3078, 0.0961, 0.8623], ["O", 0.8424, 0.3381, 0.6934], ["O", 0.7013, 0.5577, 0.7019], ["Hf", 0.1663, 0.5929, 0.8768], ["Ga", 0.4664, 0.1435, 0.8852], ["O", 0.8642, 0.0069, 0.9118], ["O", 0.9508, 0.4916, 0.9595], ["Ga", 0.162, 0.9813, 0.7379], ["O", 0.6778, 0.972, 0.6954], ["O", 0.1501, 0.7311, 0.9081], ["Hf", 0.9755, 0.6634, 0.9351], ["O", 0.6209, 0.6429, 0.9049], ["Ga", 0.4577, 0.4393, 0.7906], ["O", 0.8175, 0.5083, 0.9118], ["O", 0.3, 0.5389, 0.8586], ["O", 0.5398, 0.6853, 0.6941], ["O", 0.3358, 0.654, 0.6504], ["O", 0.4524, 0.8921, 0.8046], ["O", 0.0285, 0.9492, 0.8571], ["O", 0.7167, 0.6885, 0.8506], ["O", 0.4843, 0.4525, 0.857], ["O", 0.3643, 0.5134, 0.7259], ["O", 0.4635, 0.6072, 0.8028], ["O", 0.6782, 0.8323, 0.6487], ["O", 0.4689, 0.3884, 0.7519], ["Ga", 0.8459, 0.0082, 0.6707], ["O", 0.1604, 0.1566, 0.7501], ["O", 0.7096, 0.8654, 0.8052], ["O", 0.696, 0.3333, 0.6492], ["O", 0.8218, 0.3779, 0.8021], ["Ga", 0.8719, 0.88, 0.9388], ["O", 0.5381, 0.319, 0.9025], ["O", 0.0164, 0.0542, 0.8068], ["O", 0.0005, 0.4143, 0.8573], ["O", 0.4681, 0.4842, 0.9588], ["Hf", 0.6754, 0.5203, 0.8816], ["O", 0.0688, 0.5957, 0.8077], ["O", 0.7999, 0.1332, 0.6499], ["O", 0.3202, 0.6623, 0.9625], ["Ga", 0.1565, 0.1515, 0.6723], ["O", 0.1565, 0.4836, 0.6919], ["O", 0.2096, 0.9411, 0.8092], ["O", 0.6402, 0.4866, 0.7978], ["O", 0.1619, 0.3168, 0.9603], ["Ga", 0.5541, 0.7578, 0.8972], ["O", 0.3214, 0.9925, 0.7515], ["O", 0.3054, 0.3017, 0.6944], ["Hf", 0.9985, 0.1597, 0.7707], ["O", 0.882, 0.5581, 0.7533], ["Hf", 0.1554, 0.6569, 0.6746], ["Ga", 0.9926, 0.3181, 0.7039], ["Ga", 0.8387, 0.4903, 0.6694], ["Ga", 0.692, 0.1876, 0.6737], ["O", 0.1401, 0.232, 0.8572], ["O", 0.9719, 0.8196, 0.9119], ["O", 0.7294, 0.1999, 0.9117], ["Ga", 0.7943, 0.3437, 0.9381], ["Hf", 0.1558, 0.9104, 0.8876], ["O", 0.5079, 0.9734, 0.9598], ["Hf", 0.2113, 0.1157, 0.8263], ["Hf", 0.2805, 0.4951, 0.9357], ["O", 0.2035, 0.3293, 0.6484], ["O", 0.856, 0.7144, 0.9606], ["O", 0.5149, 0.7938, 0.7497], ["Hf", 0.0016, 0.4822, 0.7703], ["O", 0.643, 0.3372, 0.9596], ["O", 0.4906, 0.9647, 0.6497], ["O", 0.0219, 0.0135, 0.9621], ["Ga", 0.518, 0.6261, 0.8418], ["Ga", 0.5176, 0.8331, 0.6721], ["O", 0.3496, 0.9905, 0.9093], ["O", 0.9153, 0.7435, 0.8055], ["Ga", 0.2987, 0.3131, 0.7333], ["Ga", 0.4902, 0.3445, 0.9408], ["Ga", 0.1003, 0.761, 0.8228], ["O", 0.5627, 0.0745, 0.8619], ["O", 0.0005, 0.3201, 0.7449], ["Ga", 0.0001, 0.0727, 0.8835], ["O", 0.0002, 0.0183, 0.6493], ["O", 0.0038, 0.5243, 0.6468], ["Ga", 0.1705, 0.1629, 0.9429], ["O", 0.3043, 0.2943, 0.8061], ["O", 0.8079, 0.6318, 0.6492], ["Hf", 0.7103, 0.8679, 0.7281], ["O", 0.5389, 0.7948, 0.857], ["O", 0.3208, 0.3679, 0.9115], ["O", 0.8126, 0.1918, 0.9618], ["O", 0.1713, 0.807, 0.9601], ["Ga", 0.3822, 0.0051, 0.7877], ["O", 0.1954, 0.0205, 0.6986], ["O", 0.1478, 0.0849, 0.9068], ["O", 0.3088, 0.1331, 0.649], ["Ga", 0.5635, 0.5477, 0.7273], ["Ga", 0.3067, 0.3837, 0.8724], ["Hf", 0.8552, 0.859, 0.827], ["Ga", 0.3391, 0.677, 0.7322], ["Ga", 0.7959, 0.6254, 0.7767], ["O", 0.0189, 0.3055, 0.7999], ["Ga", 0.6956, 0.03, 0.9417], ["O", 0.2653, 0.8087, 0.8563], ["O", 0.2027, 0.8305, 0.6507], ["O", 0.9978, 0.1578, 0.6935], ["Hf", 0.3384, 0.4868, 0.6757], ["Hf", 0.3499, 0.0149, 0.6756], ["O", 0.3681, 0.6904, 0.9091], ["Ga", 0.4494, 0.8953, 0.8455], ["O", 0.6002, 0.9356, 0.9077], ["O", 0.9834, 0.6394, 0.6943], ["O", 0.7184, 0.4109, 0.8502], ["O", 0.183, 0.6145, 0.7529], ["Ga", 0.643, 0.3288, 0.8129], ["O", 0.0068, 0.662, 0.8573], ["O", 0.345, 0.7843, 0.6987], ["O", 0.8667, 0.105, 0.8584], ["Ga", 0.6831, 0.6729, 0.6694], ["O", 0.4768, 0.1725, 0.8073], ["Hf", 0.3399, 0.8324, 0.9355]]}, "structure_after_r2scan": {"lattice_angstrom": [[9.567, 5.524, 0.0], [-9.567, 5.524, 0.0], [0.0, 0.0, 46.043]], "sites_fractional": [["Ga", 0.9985, 0.4987, 0.6074], ["Ga", 0.1719, 0.8332, 0.6101], ["Ga", 0.0017, 0.0004, 0.6094], ["Ga", 0.1704, 0.3303, 0.6094], ["Ga", 0.3375, 0.6639, 0.6086], ["Ga", 0.3327, 0.165, 0.6084], ["Ga", 0.5023, 0.5001, 0.6101], ["Ga", 0.6672, 0.8306, 0.6078], ["Ga", 0.4997, 0.9953, 0.6083], ["Ga", 0.6696, 0.3335, 0.6096], ["Ga", 0.8342, 0.6623, 0.6095], ["Ga", 0.8295, 0.1613, 0.611], ["N", 0.1707, 0.6659, 0.5954], ["N", 0.3352, 0.9991, 0.5949], ["N", 0.1669, 0.1641, 0.5945], ["N", 0.3352, 0.498, 0.595], ["N", 0.5011, 0.8304, 0.5946], ["N", 0.5015, 0.3328, 0.5964], ["N", 0.6693, 0.6654, 0.5951], ["N", 0.8337, 0.9987, 0.5955], ["N", 0.6662, 0.1646, 0.5957], ["N", 0.8326, 0.4982, 0.5941], ["N", 0.0029, 0.8318, 0.597], ["N", 0.9994, 0.3288, 0.597], ["Ga", 0.1677, 0.6672, 0.553], ["Ga", 0.3334, 0.9999, 0.5529], ["Ga", 0.1666, 0.1664, 0.5527], ["Ga", 0.3338, 0.4998, 0.553], ["Ga", 0.5, 0.8329, 0.5526], ["Ga", 0.5004, 0.3336, 0.5535], ["Ga", 0.667, 0.6662, 0.553], ["Ga", 0.8336, 0.0003, 0.5532], ["Ga", 0.6669, 0.1667, 0.5533], ["Ga", 0.8327, 0.4999, 0.5525], ["Ga", 0.0004, 0.8331, 0.5538], ["Ga", 0.9998, 0.3321, 0.5537], ["N", 0.0, 0.5, 0.5391], ["N", 0.1667, 0.8333, 0.5391], ["N", 0.0, 0.0, 0.5391], ["N", 0.1667, 0.3333, 0.5391], ["N", 0.3333, 0.6667, 0.5391], ["N", 0.3333, 0.1667, 0.5391], ["N", 0.5, 0.5, 0.5391], ["N", 0.6667, 0.8333, 0.5391], ["N", 0.5, 0.0, 0.5391], ["N", 0.6667, 0.3333, 0.5391], ["N", 0.8333, 0.6667, 0.5391], ["N", 0.8333, 0.1667, 0.5391], ["Ga", 0.0, 0.5, 0.4966], ["Ga", 0.1667, 0.8333, 0.4966], ["Ga", 0.0, 0.0, 0.4966], ["Ga", 0.1667, 0.3333, 0.4966], ["Ga", 0.3333, 0.6667, 0.4966], ["Ga", 0.3333, 0.1667, 0.4966], ["Ga", 0.5, 0.5, 0.4966], ["Ga", 0.6667, 0.8333, 0.4966], ["Ga", 0.5, 0.0, 0.4966], ["Ga", 0.6667, 0.3333, 0.4966], ["Ga", 0.8333, 0.6667, 0.4966], ["Ga", 0.8333, 0.1667, 0.4966], ["N", 0.1667, 0.6667, 0.4827], ["N", 0.3333, 1.0, 0.4827], ["N", 0.1667, 0.1667, 0.4827], ["N", 0.3333, 0.5, 0.4827], ["N", 0.5, 0.8333, 0.4827], ["N", 0.5, 0.3333, 0.4827], ["N", 0.6667, 0.6667, 0.4827], ["N", 0.8333, 1.0, 0.4827], ["N", 0.6667, 0.1667, 0.4827], ["N", 0.8333, 0.5, 0.4827], ["N", 0.0, 0.8333, 0.4827], ["N", 1.0, 0.3333, 0.4827], ["Ga", 0.1667, 0.6667, 0.4402], ["Ga", 0.3333, 1.0, 0.4402], ["Ga", 0.1667, 0.1667, 0.4402], ["Ga", 0.3333, 0.5, 0.4402], ["Ga", 0.5, 0.8333, 0.4402], ["Ga", 0.5, 0.3333, 0.4402], ["Ga", 0.6667, 0.6667, 0.4402], ["Ga", 0.8333, 1.0, 0.4402], ["Ga", 0.6667, 0.1667, 0.4402], ["Ga", 0.8333, 0.5, 0.4402], ["Ga", 0.0, 0.8333, 0.4402], ["Ga", 1.0, 0.3333, 0.4402], ["N", 0.0, 0.5, 0.4263], ["N", 0.1667, 0.8333, 0.4263], ["N", 0.0, 0.0, 0.4263], ["N", 0.1667, 0.3333, 0.4263], ["N", 0.3333, 0.6667, 0.4263], ["N", 0.3333, 0.1667, 0.4263], ["N", 0.5, 0.5, 0.4263], ["N", 0.6667, 0.8333, 0.4263], ["N", 0.5, 0.0, 0.4263], ["N", 0.6667, 0.3333, 0.4263], ["N", 0.8333, 0.6667, 0.4263], ["N", 0.8333, 0.1667, 0.4263], ["Ga", 0.0, 0.5, 0.3838], ["Ga", 0.1667, 0.8333, 0.3838], ["Ga", 0.0, 0.0, 0.3838], ["Ga", 0.1667, 0.3333, 0.3838], ["Ga", 0.3333, 0.6667, 0.3838], ["Ga", 0.3333, 0.1667, 0.3838], ["Ga", 0.5, 0.5, 0.3838], ["Ga", 0.6667, 0.8333, 0.3838], ["Ga", 0.5, 0.0, 0.3838], ["Ga", 0.6667, 0.3333, 0.3838], ["Ga", 0.8333, 0.6667, 0.3838], ["Ga", 0.8333, 0.1667, 0.3838], ["N", 0.1667, 0.6667, 0.3698], ["N", 0.3333, 1.0, 0.3698], ["N", 0.1667, 0.1667, 0.3698], ["N", 0.3333, 0.5, 0.3698], ["N", 0.5, 0.8333, 0.3698], ["N", 0.5, 0.3333, 0.3698], ["N", 0.6667, 0.6667, 0.3698], ["N", 0.8333, 1.0, 0.3698], ["N", 0.6667, 0.1667, 0.3698], ["N", 0.8333, 0.5, 0.3698], ["N", 0.0, 0.8333, 0.3698], ["N", 1.0, 0.3333, 0.3698], ["H", 0.3333, 1.0, 0.3477], ["H", 0.1667, 0.1667, 0.3477], ["H", 0.3333, 0.5, 0.3477], ["H", 0.5, 0.8333, 0.3477], ["H", 0.6667, 0.6667, 0.3477], ["H", 0.6667, 0.1667, 0.3477], ["H", 0.8333, 0.5, 0.3477], ["H", 0.0, 0.8333, 0.3477], ["H", 1.0, 0.3333, 0.3477], ["Ga", 0.9945, 0.4995, 0.9993], ["Ga", 0.1647, 0.8327, 0.0003], ["Ga", 0.002, 0.0031, 0.0023], ["Ga", 0.1648, 0.3325, 0.0009], ["Ga", 0.3312, 0.6687, 0.0023], ["Ga", 0.3346, 0.1696, 0.9999], ["Ga", 0.4979, 0.5022, 0.9994], ["Ga", 0.6712, 0.8405, 0.9978], ["Ga", 0.4999, 0.0006, 0.9995], ["Ga", 0.6621, 0.3347, 0.9998], ["Ga", 0.8323, 0.672, 0.0004], ["Ga", 0.8305, 0.1706, 0.0009], ["N", 0.1611, 0.6647, 0.0145], ["N", 0.3321, 0.0012, 0.0132], ["N", 0.1693, 0.1696, 0.0147], ["N", 0.3314, 0.5004, 0.0142], ["N", 0.5032, 0.835, 0.0137], ["N", 0.4984, 0.3363, 0.014], ["N", 0.6647, 0.6709, 0.0128], ["N", 0.8346, 0.0052, 0.0142], ["N", 0.6622, 0.1689, 0.0143], ["N", 0.8294, 0.5023, 0.0136], ["N", 0.0007, 0.8352, 0.0148], ["N", 0.9996, 0.3365, 0.0136], ["Ga", 0.1652, 0.666, 0.0565], ["Ga", 0.3333, 0.0002, 0.0559], ["Ga", 0.1675, 0.1673, 0.0568], ["Ga", 0.3334, 0.4998, 0.0564], ["Ga", 0.5015, 0.8341, 0.0561], ["Ga", 0.5, 0.3338, 0.0562], ["Ga", 0.6662, 0.6676, 0.0557], ["Ga", 0.8329, 0.0004, 0.0564], ["Ga", 0.6655, 0.1669, 0.0564], ["Ga", 0.8327, 0.5003, 0.056], ["Ga", 0.0004, 0.8332, 0.0567], ["Ga", 0.0001, 0.3342, 0.0562], ["N", 0.0, 0.5, 0.0703], ["N", 0.1667, 0.8333, 0.0703], ["N", 0.0, 0.0, 0.0703], ["N", 0.1667, 0.3333, 0.0703], ["N", 0.3333, 0.6667, 0.0703], ["N", 0.3333, 0.1667, 0.0703], ["N", 0.5, 0.5, 0.0703], ["N", 0.6667, 0.8333, 0.0703], ["N", 0.5, 0.0, 0.0703], ["N", 0.6667, 0.3333, 0.0703], ["N", 0.8333, 0.6667, 0.0703], ["N", 0.8333, 0.1667, 0.0703], ["Ga", 0.0, 0.5, 0.1128], ["Ga", 0.1667, 0.8333, 0.1128], ["Ga", 0.0, 0.0, 0.1128], ["Ga", 0.1667, 0.3333, 0.1128], ["Ga", 0.3333, 0.6667, 0.1128], ["Ga", 0.3333, 0.1667, 0.1128], ["Ga", 0.5, 0.5, 0.1128], ["Ga", 0.6667, 0.8333, 0.1128], ["Ga", 0.5, 0.0, 0.1128], ["Ga", 0.6667, 0.3333, 0.1128], ["Ga", 0.8333, 0.6667, 0.1128], ["Ga", 0.8333, 0.1667, 0.1128], ["N", 0.1667, 0.6667, 0.1267], ["N", 0.3333, 1.0, 0.1267], ["N", 0.1667, 0.1667, 0.1267], ["N", 0.3333, 0.5, 0.1267], ["N", 0.5, 0.8333, 0.1267], ["N", 0.5, 0.3333, 0.1267], ["N", 0.6667, 0.6667, 0.1267], ["N", 0.8333, 1.0, 0.1267], ["N", 0.6667, 0.1667, 0.1267], ["N", 0.8333, 0.5, 0.1267], ["N", 0.0, 0.8333, 0.1267], ["N", 1.0, 0.3333, 0.1267], ["Ga", 0.1667, 0.6667, 0.1692], ["Ga", 0.3333, 1.0, 0.1692], ["Ga", 0.1667, 0.1667, 0.1692], ["Ga", 0.3333, 0.5, 0.1692], ["Ga", 0.5, 0.8333, 0.1692], ["Ga", 0.5, 0.3333, 0.1692], ["Ga", 0.6667, 0.6667, 0.1692], ["Ga", 0.8333, 1.0, 0.1692], ["Ga", 0.6667, 0.1667, 0.1692], ["Ga", 0.8333, 0.5, 0.1692], ["Ga", 0.0, 0.8333, 0.1692], ["Ga", 1.0, 0.3333, 0.1692], ["N", 0.0, 0.5, 0.1831], ["N", 0.1667, 0.8333, 0.1831], ["N", 0.0, 0.0, 0.1831], ["N", 0.1667, 0.3333, 0.1831], ["N", 0.3333, 0.6667, 0.1831], ["N", 0.3333, 0.1667, 0.1831], ["N", 0.5, 0.5, 0.1831], ["N", 0.6667, 0.8333, 0.1831], ["N", 0.5, 0.0, 0.1831], ["N", 0.6667, 0.3333, 0.1831], ["N", 0.8333, 0.6667, 0.1831], ["N", 0.8333, 0.1667, 0.1831], ["Ga", 0.0, 0.5, 0.2256], ["Ga", 0.1667, 0.8333, 0.2256], ["Ga", 0.0, 0.0, 0.2256], ["Ga", 0.1667, 0.3333, 0.2256], ["Ga", 0.3333, 0.6667, 0.2256], ["Ga", 0.3333, 0.1667, 0.2256], ["Ga", 0.5, 0.5, 0.2256], ["Ga", 0.6667, 0.8333, 0.2256], ["Ga", 0.5, 0.0, 0.2256], ["Ga", 0.6667, 0.3333, 0.2256], ["Ga", 0.8333, 0.6667, 0.2256], ["Ga", 0.8333, 0.1667, 0.2256], ["N", 0.1667, 0.6667, 0.2395], ["N", 0.3333, 1.0, 0.2395], ["N", 0.1667, 0.1667, 0.2395], ["N", 0.3333, 0.5, 0.2395], ["N", 0.5, 0.8333, 0.2395], ["N", 0.5, 0.3333, 0.2395], ["N", 0.6667, 0.6667, 0.2395], ["N", 0.8333, 1.0, 0.2395], ["N", 0.6667, 0.1667, 0.2395], ["N", 0.8333, 0.5, 0.2395], ["N", 0.0, 0.8333, 0.2395], ["N", 1.0, 0.3333, 0.2395], ["H", 0.3333, 1.0, 0.2617], ["H", 0.1667, 0.1667, 0.2617], ["H", 0.3333, 0.5, 0.2617], ["H", 0.5, 0.8333, 0.2617], ["H", 0.6667, 0.6667, 0.2617], ["H", 0.6667, 0.1667, 0.2617], ["H", 0.8333, 0.5, 0.2617], ["H", 0.0, 0.8333, 0.2617], ["H", 1.0, 0.3333, 0.2617], ["Ga", 0.7195, 0.1089, 0.8795], ["O", 0.9974, 0.8449, 0.7431], ["Ga", 0.5343, 0.7952, 0.7895], ["O", 0.7195, 0.8803, 0.9581], ["Ga", 0.9238, 0.5123, 0.8375], ["O", 0.3371, 0.1871, 0.959], ["O", 0.152, 0.4601, 0.9091], ["O", 0.5115, 0.527, 0.6496], ["O", 0.8274, 0.0175, 0.7514], ["O", 0.7082, 0.682, 0.7508], ["O", 0.5279, 0.1381, 0.6921], ["Ga", 0.0132, 0.2875, 0.8386], ["O", 0.8163, 0.8412, 0.6935], ["Ga", 0.9197, 0.6817, 0.7237], ["O", 0.2943, 0.0877, 0.8609], ["O", 0.8421, 0.3403, 0.6935], ["O", 0.7468, 0.5495, 0.7037], ["Hf", 0.1961, 0.602, 0.8784], ["Ga", 0.4462, 0.1361, 0.8849], ["O", 0.8758, 0.0118, 0.914], ["O", 0.9527, 0.4904, 0.9592], ["Ga", 0.1691, 0.993, 0.7373], ["O", 0.6562, 0.9512, 0.6966], ["O", 0.1407, 0.7144, 0.9075], ["Hf", 0.9755, 0.6604, 0.9353], ["O", 0.6291, 0.6565, 0.9035], ["Ga", 0.4628, 0.444, 0.7897], ["O", 0.8135, 0.5103, 0.9121], ["O", 0.327, 0.5464, 0.8592], ["O", 0.5511, 0.6358, 0.699], ["O", 0.3494, 0.6628, 0.65], ["O", 0.4509, 0.8956, 0.8044], ["O", 0.0177, 0.96, 0.8574], ["O", 0.7135, 0.6891, 0.8491], ["O", 0.4895, 0.4435, 0.8566], ["O", 0.3201, 0.5043, 0.7248], ["O", 0.4686, 0.6093, 0.803], ["O", 0.6594, 0.8247, 0.6485], ["O", 0.4692, 0.4009, 0.75], ["Ga", 0.8462, 0.0083, 0.6723], ["O", 0.1607, 0.1633, 0.7495], ["O", 0.7099, 0.8764, 0.8038], ["O", 0.6984, 0.3396, 0.6491], ["O", 0.8347, 0.3852, 0.8044], ["Ga", 0.8776, 0.8744, 0.9395], ["O", 0.5431, 0.3105, 0.9023], ["O", 0.0127, 0.06, 0.806], ["O", 0.0247, 0.4428, 0.8567], ["O", 0.477, 0.4883, 0.9594], ["Hf", 0.6731, 0.5211, 0.882], ["O", 0.0708, 0.6112, 0.8085], ["O", 0.7937, 0.1281, 0.651], ["O", 0.3155, 0.6597, 0.9627], ["Ga", 0.1572, 0.1566, 0.672], ["O", 0.1477, 0.4749, 0.6861], ["O", 0.214, 0.9563, 0.8079], ["O", 0.6419, 0.4835, 0.7977], ["O", 0.1703, 0.3214, 0.9602], ["Ga", 0.5656, 0.7761, 0.8965], ["O", 0.3276, 0.0026, 0.7511], ["O", 0.3103, 0.3031, 0.6946], ["Hf", 0.9964, 0.1611, 0.7693], ["O", 0.8884, 0.5589, 0.7563], ["Hf", 0.1618, 0.6563, 0.672], ["Ga", 0.9938, 0.3223, 0.7031], ["Ga", 0.8376, 0.4974, 0.6714], ["Ga", 0.6913, 0.1953, 0.6733], ["O", 0.147, 0.2467, 0.8565], ["O", 0.977, 0.8214, 0.912], ["O", 0.7843, 0.2261, 0.9098], ["Ga", 0.7936, 0.3449, 0.938], ["Hf", 0.1418, 0.8896, 0.8833], ["O", 0.4873, 0.9703, 0.9604], ["Hf", 0.2037, 0.1241, 0.8257], ["Hf", 0.301, 0.5013, 0.9371], ["O", 0.2106, 0.3289, 0.648], ["O", 0.8554, 0.7112, 0.9609], ["O", 0.5128, 0.7854, 0.7499], ["Hf", 0.0093, 0.4792, 0.7728], ["O", 0.6425, 0.3363, 0.9592], ["O", 0.489, 0.9746, 0.6484], ["O", 0.0247, 0.0122, 0.9626], ["Ga", 0.5159, 0.6239, 0.8426], ["Ga", 0.5113, 0.8437, 0.6699], ["O", 0.3337, 0.9796, 0.9079], ["O", 0.9136, 0.7592, 0.8038], ["Ga", 0.2933, 0.3284, 0.7331], ["Ga", 0.488, 0.3423, 0.9399], ["Ga", 0.0886, 0.7775, 0.8175], ["O", 0.5585, 0.0848, 0.8614], ["O", 0.0019, 0.3243, 0.7444], ["Ga", 0.0049, 0.0869, 0.8838], ["O", 0.9995, 0.0248, 0.6489], ["O", 0.9969, 0.5337, 0.646], ["Ga", 0.1696, 0.1616, 0.9431], ["O", 0.3087, 0.2956, 0.804], ["O", 0.8102, 0.6384, 0.6494], ["Hf", 0.7072, 0.856, 0.7281], ["O", 0.5501, 0.8064, 0.8561], ["O", 0.3517, 0.3801, 0.9124], ["O", 0.8096, 0.1904, 0.9621], ["O", 0.1636, 0.8032, 0.9604], ["Ga", 0.3899, 0.0168, 0.7874], ["O", 0.1941, 0.025, 0.6978], ["O", 0.1524, 0.1033, 0.9059], ["O", 0.3102, 0.1379, 0.648], ["Ga", 0.5985, 0.5349, 0.7251], ["Ga", 0.3164, 0.3821, 0.874], ["Hf", 0.8472, 0.8657, 0.8275], ["Ga", 0.3337, 0.676, 0.7334], ["Ga", 0.7937, 0.625, 0.7784], ["O", 0.0293, 0.3162, 0.7994], ["Ga", 0.7489, 0.0459, 0.9365], ["O", 0.2774, 0.8067, 0.8587], ["O", 0.2074, 0.8359, 0.6499], ["O", 0.9982, 0.161, 0.6937], ["Hf", 0.3418, 0.4861, 0.6766], ["Hf", 0.3476, 0.0213, 0.6747], ["O", 0.3813, 0.7025, 0.9098], ["Ga", 0.4548, 0.9015, 0.8452], ["O", 0.6188, 0.9573, 0.9064], ["O", 0.0117, 0.6439, 0.6963], ["O", 0.7382, 0.4321, 0.8507], ["O", 0.1823, 0.6247, 0.7555], ["Ga", 0.6558, 0.3351, 0.8146], ["O", 0.0137, 0.7098, 0.855], ["O", 0.3484, 0.7756, 0.6983], ["O", 0.8732, 0.1236, 0.8587], ["Ga", 0.6877, 0.6826, 0.6682], ["O", 0.4943, 0.1803, 0.8069], ["Hf", 0.3354, 0.8356, 0.9365]]}, "definitions": "The barrier for holes is the channel's valence edge less the insulator's, and that for electrons is the insulator's conduction edge less the channel's. By our own rule, the glass's valence edge passes over one filled level for every 20 anions, which in oxides usually puts it 0.2 to 0.7 eV under the highest, and with nitrogen can put it further. Its conduction edge passes over up to as many empty levels that are spread over fewer than ten atoms.", "run_times": ["r²SCAN and HSE06 on the channel's crystal (4 atoms): 11 s on 16 vCPUs (Intel Xeon).", "melt, quench and vibrations of the glass with PET-MAD, 6 runs (114 atoms): 2,426 to 3,129 s each on 4 vCPUs (AMD EPYC).", "r²SCAN relaxation of the glass in the DFT code, 6 runs (114 atoms): 169 to 341 s each on 16 vCPUs (AMD EPYC, Intel Xeon).", "levels of the glass in the DFT code, once with HSE06 and twice with dielectric-dependent PBE0, 6 runs (114 atoms): 512 to 925 s each on 16 vCPUs (AMD EPYC, Intel Xeon).", "melt and quench of the insulator on the channel with PET-MAD, 10 runs (299 atoms): 1,456 to 3,195 s each on 16 vCPUs (AMD EPYC).", "r²SCAN relaxation of the stack in the DFT code, 10 runs (389 atoms): 411 to 1,164 s each on 16 vCPUs (AMD EPYC, Intel Xeon)."]}